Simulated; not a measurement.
{"formula": "Cs4HSeBr", "space_group": "I4mm", "property": "relaxed structure and formation energy", "method": {"name": "r²SCAN+rVV10", "program": "dft"}, "notes": ["A learned potential took the relaxation's first steps, and DFT finished it. No distortion of lower symmetry was looked for, except any that an order of spins or orbitals brings, so the crystal may be unstable against one.", "The hull is built from a list of measured and predicted phases of these elements, in the same method. Most of those were relaxed by a learned potential and then loosely by DFT, which in a few left the potential's cell as it was.", "A label such as Cs1 counts that element's sites, in the structure's order.", "Our list of phases has no other structure of this formula, so none was compared.", "The gap in r²SCAN+rVV10 is typically 20 to 30% too narrow, by our tests."], "values": {"formation_energy_eV_per_atom": -1.199, "energy_above_hull_meV_per_atom": 41, "cohesive_energy_eV_per_atom": 2.58, "band_gap_eV": 2.34, "gap_is_direct": false, "least_direct_gap_eV": 2.47, "density_g_per_cm3": 4.06, "volume_Å3_per_atom": 40.38, "magnetic_order": "none", "dimensions_of_bonding": 3, "is_polar": true, "nearest_neighbours_Å": {"Cs–H": 2.82, "Cs–Se": 3.49, "Cs–Br": 3.62}, "neighbours": {"Cs1": "1 Br at 3.62 Å and 4 Se at 3.93 Å [CsBrSe₄ square pyramid]", "Cs2": "1 H at 2.93 Å, 1 Se at 3.49 Å and 4 Br at 3.95 Å [CsHSeBr₄ octahedron, angles 77 to 103°]", "Cs3": "2 H at 2.82 Å (150° apart), 2 Se at 3.60 Å, 4 Cs at 3.86 Å and 2 Br at 3.90 Å [CsH₂Se₂Br₂ octahedron, angles 79 to 100°]", "H": "5 Cs (4 at 2.82 and 1 at 2.93 Å)", "Se": "9 Cs (1 at 3.49, 4 at 3.60 and 4 at 3.93 Å)", "Br": "9 Cs (1 at 3.62, 4 at 3.90 and 4 at 3.95 Å)"}, "lowest_mixture_of_other_formulas": [{"formula": "Cs2Se", "space_group": "Pnma", "share_of_atoms": 0.429, "formation_energy_eV_per_atom": -1.319, "structure_is_from": "the Materials Project"}, {"formula": "CsBr", "space_group": "Pm-3m", "share_of_atoms": 0.286, "formation_energy_eV_per_atom": -2.06, "structure_is_from": "the Materials Project"}, {"formula": "CsH", "space_group": "Pm-3m", "share_of_atoms": 0.286, "formation_energy_eV_per_atom": -0.3, "structure_is_from": "the Materials Project"}], "energy_above_that_mixture_meV_per_atom": 41}, "structure": {"cell": {"a": 5.455, "c": 18.998}, "sites": [["Cs", "2a", 0, 0, 0], ["Cs", "2a", 0, 0, 0.3551], ["Cs", "4b", 0, 0.5, 0.1629], ["H", "2a", 0, 0, 0.201], ["Se", "2a", 0, 0, 0.539], ["Br", "2a", 0, 0, 0.8096]], "relaxed_in": "r²SCAN+rVV10", "before_relaxation": {"source": "a calculated one from the Alexandria database", "space_group": "I4mm", "cell": {"a": 5.634, "c": 19.198}, "sites": [["Cs", "2a", 0, 0, 0], ["Cs", "2a", 0, 0, 0.3573], ["Cs", "4b", 0, 0.5, 0.1631], ["H", "2a", 0, 0, 0.1991], ["Se", "2a", 0, 0, 0.5414], ["Br", "2a", 0, 0, 0.8129]]}}, "notes_on_the_results": {"notes": ["The formation energy is relative to bcc Cs, H₂ molecules, trigonal Se and solid Br₂.", "The CsH in the mixture lies 7 meV per atom below a measured form, which is in space group Fm-3m (COD 9008622).", "No moments survive from a start with parallel spins.", "The band gap is indirect, from the zone-boundary point k = (0.5, 0.5, 0.5) to Γ. The least direct gap lies at Γ. Here k is in the reciprocal axes of the conventional cell."], "on_the_method": {"known_error": "On compounds with a large volume per atom in our tests, it missed measured formation enthalpies by 0.06 eV per atom and volumes by 1.7% on average. Its competing phases and elements may have used any of our builds. Put on one zero, their energies agreed within 0.13 meV per atom in nine of ten, but about one magnetic run in fifty ended in another state."}}, "run_times": {"relaxation_and_ground_state": ["The learned potential PET-MAD, first guess at the structure, which DFT may not use (7 atoms): 13 s on 4 vCPUs (Intel Xeon).", "r²SCAN+rVV10 single point (7 atoms, 32 k-points, spin-polarised): 14 s on 4 vCPUs (Intel Xeon).", "r²SCAN+rVV10 relaxation (7 atoms, 32 k-points, 6 steps): 22 s on 4 vCPUs (Intel Xeon).", "r²SCAN+rVV10 relaxation (7 atoms, 147 k-points, 2 steps): 9 s on 16 vCPUs (Intel Xeon).", "r²SCAN+rVV10 single point with band energies, 3 runs (7 atoms, 36 k-points): from 10 s (bands at 10 k-points) to 11 s (bands at 17 k-points) on 4 vCPUs (Intel Xeon), summing to 32 s.", "Together these used 7.8 vCPU-minutes."]}}